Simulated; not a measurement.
{"formula": "AgGaAl", "space_group": "C2/m", "property": "Bader charges", "method": {"name": "r²SCAN, with Bader's analysis of the density", "program": "our DFT code", "known_error": "In our tests on over 100 crystals, our DFT code's and VASP's mean charges of an element differed by 0.01 e in the median, and by about 0.3 e at most, in perchlorates, where our DFT code's match a calculation with all the electrons."}, "notes": ["A Bader charge is not an oxidation state: in a salt it's usually smaller, and in an alloy it also counts how the atoms share the space.", "Our own script averages the atoms' charges, and gives any maximum of the density on a bond between two like atoms of a non-metal or metalloid to those atoms.", "Electrons between the atoms, as in an electride, count as an atom's unless the density has a maximum there."], "structure": {"cell": {"a": 10.589, "b": 2.956, "c": 7.254, "beta": 113.8}, "sites": [["Ag", "4i", 0.1276, 0, 0.3673], ["Ga", "4i", 0.1267, 0, 0.9949], ["Al", "4i", 0.3801, 0, 0.3185]], "relaxed_in": "r²SCAN", "starting_structure": "a calculated one from the Alexandria database"}, "values": {"mean_charges_e": {"Ag": -0.5, "Ga": -0.38, "Al": 0.88}, "mean_basin_volumes_Å3": {"Ag": 20.0, "Ga": 19.5, "Al": 12.4}}, "ground_state": {"method": "r²SCAN", "program": "our DFT code", "energy_above_hull_meV_per_atom": 64, "magnetic_order": "none"}, "run_times": {"this_property": ["Our DFT code, r²SCAN single point with Bader charges (6 atoms, 882 k-points): 39 s on 4 vCPUs (Intel Xeon)."]}}